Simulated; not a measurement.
{"formula": "Sr3InN3", "space_group": "P6_3/m", "property": "spin–orbit splittings at the band edges", "method": {"name": "r²SCAN with spin–orbit coupling", "program": "dft", "known_error": "In our tests on 11 semiconductors with no atom heavier than tellurium, r²SCAN's split-off energies were typically 5% under the measured ones (in Carrier and Wei, arXiv:cond-mat/0403409), while its gaps are usually too narrow, and its spin splittings have had only one test against measurement (Sakano et al., arXiv:1205.3005)."}, "notes": ["The bands, and so the gap, were made self-consistent with spin–orbit coupling, with no atom moved.", "The crystal has an inversion, which with time reversal keeps every level twofold, so no band's spins are split."], "structure": {"cell": {"a": 7.791, "c": 5.442}, "sites": [["Sr", "6h", 0.3489, 0.0692, 0.25], ["In", "2c", "1/3", "2/3", 0.25], ["N", "6h", 0.0769, 0.6949, 0.25]], "relaxed_in": "r²SCAN", "starting_structure": "a calculated one from the Alexandria database"}, "values": {"r²SCAN_gap_without_the_coupling_eV": 0.65, "r²SCAN_gap_with_the_coupling_eV": 0.65, "valence_top_at": "M", "conduction_bottom_at": "Γ", "valence_spin_splitting_meV": 0, "valence_spin_splitting_coefficient_α_eV_Å": 0, "conduction_spin_splitting_meV": 0, "conduction_spin_splitting_coefficient_α_eV_Å": 0}, "ground_state": {"method": "r²SCAN", "program": "dft", "energy_above_hull_meV_per_atom": 71, "magnetic_order": "none"}, "notes_on_the_results": {"notes": ["Without the coupling, neither edge is a threefold level that lies clear of the other bands, so no split-off energy is given.", "The remaining notes are on the crystal's structure and ground state.", "At its size, the gap in r²SCAN is typically 20 to 40% too narrow, by our tests, and can be under half the real one."]}, "run_times": {"this_property": ["r²SCAN+SOC single point with band energies (14 atoms, 80 k-points, with a search for the band edges over many further k-points): 9 s on 16 vCPUs (AMD EPYC)."]}}